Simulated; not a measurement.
{"formula": "Dy3NS3", "space_group": "Pnma", "property": "infrared spectrum", "method": {"name": "r²SCAN, from the harmonic vibrations at Γ and the Born charges", "program": "our DFT code", "known_error": "In our tests of r²SCAN on 200 measured infrared and Raman lines of 41 crystals, half of the frequencies were within 1.6% and nine in ten within 7%, soft ones worst, but no intensity was compared with a measurement; none of those tests used our PAW files with 4f in the core."}, "notes": ["By symmetry, the optical modes are 14Ag + 7B1g + 14B2g + 7B3g, seen in Raman spectra alone; 13B1u + 6B2u + 13B3u, seen in infrared spectra alone; and 7Au, seen in neither.", "Only a few kinds of bond are examined in naming a mode's motion, so it may also stretch others.", "The lines are at their harmonic, transverse frequencies. Stability away from Γ wasn't calculated. Intensities are areas, averaged over directions and for a mole of the formula as it's written. A relative one has the largest as 100, and is null where symmetry forbids the line. Brackets give the direction of the field that is absorbed. Only the main shares of the kinetic energy are given.", "The remaining notes are on the crystal's structure and ground state.", "Dy is calculated as trivalent, with its 4f electrons held in the core, so their moment and levels are left out. Its PAW file is pslibrary's, regenerated with an added f projector that was set by agreement with VASP.", "The gap in r²SCAN is typically 20 to 30% too narrow, by our tests."], "caution": "Some of these results are doubtful; see the notes after them.", "values": {"infrared_active_lines": 32, "strongest_line_cm-1": 190, "its_intensity_km_per_mol": 921, "total_intensity_km_per_mol": 5537, "highest_polar_longitudinal_frequency_cm-1": 630, "lines": [{"frequency_cm-1": 38, "symmetry": "Au", "relative_intensity": null, "raman_active": false, "kinetic_energy": "Dy 84%"}, {"frequency_cm-1": 43, "symmetry": "Ag", "relative_intensity": null, "raman_active": true, "kinetic_energy": "Dy 87%"}, {"frequency_cm-1": 48, "symmetry": "B3u (∥ a)", "relative_intensity": 0, "raman_active": false, "kinetic_energy": "Dy 93%"}, {"frequency_cm-1": 50, "symmetry": "B1g", "relative_intensity": null, "raman_active": true, "kinetic_energy": "Dy 89%"}, {"frequency_cm-1": 54, "symmetry": "B2g", "relative_intensity": null, "raman_active": true, "kinetic_energy": "Dy 87%"}, {"frequency_cm-1": 55, "symmetry": "B3g", "relative_intensity": null, "raman_active": true, "kinetic_energy": "Dy 88%"}, {"frequency_cm-1": 65, "symmetry": "B1u (∥ c)", "relative_intensity": 2, "raman_active": false, "kinetic_energy": "Dy 84%, S 16%"}, {"frequency_cm-1": 69, "symmetry": "Ag", "relative_intensity": null, "raman_active": true, "kinetic_energy": "Dy 96%"}, {"frequency_cm-1": 70, "symmetry": "B3u (∥ a)", "relative_intensity": 0, "raman_active": false, "kinetic_energy": "Dy 84%, S 16%"}, {"frequency_cm-1": 70, "symmetry": "Au", "relative_intensity": null, "raman_active": false, "kinetic_energy": "Dy 90%"}, {"frequency_cm-1": 76, "symmetry": "B1u (∥ c)", "relative_intensity": 2, "raman_active": false, "kinetic_energy": "Dy 91%"}, {"frequency_cm-1": 78, "symmetry": "B3g", "relative_intensity": null, "raman_active": true, "kinetic_energy": "Dy 94%"}, {"frequency_cm-1": 79, "symmetry": "B2u (∥ b)", "relative_intensity": 0, "raman_active": false, "kinetic_energy": "Dy 93%"}, {"frequency_cm-1": 80, "symmetry": "B2g", "relative_intensity": null, "raman_active": true, "kinetic_energy": "Dy 89%"}, {"frequency_cm-1": 82, "symmetry": "Ag", "relative_intensity": null, "raman_active": true, "kinetic_energy": "Dy 92%"}, {"frequency_cm-1": 84, "symmetry": "B1g", "relative_intensity": null, "raman_active": true, "kinetic_energy": "Dy 96%"}, {"frequency_cm-1": 93, "symmetry": "B2g", "relative_intensity": null, "raman_active": true, "kinetic_energy": "Dy 94%"}, {"frequency_cm-1": 100, "symmetry": "B1g", "relative_intensity": null, "raman_active": true, "kinetic_energy": "Dy 97%"}, {"frequency_cm-1": 100, "symmetry": "B3g", "relative_intensity": null, "raman_active": true, "kinetic_energy": "Dy 97%"}, {"frequency_cm-1": 102, "symmetry": "B2u (∥ b)", "relative_intensity": 0, "raman_active": false, "kinetic_energy": "Dy 99%"}, {"frequency_cm-1": 102, "symmetry": "Au", "relative_intensity": null, "raman_active": false, "kinetic_energy": "Dy 98%"}, {"frequency_cm-1": 106, "symmetry": "B1u (∥ c)", "relative_intensity": 4, "raman_active": false, "kinetic_energy": "Dy 79%, S 21%"}, {"frequency_cm-1": 108, "symmetry": "B3u (∥ a)", "relative_intensity": 4, "raman_active": false, "kinetic_energy": "Dy 65%, S 34%"}, {"frequency_cm-1": 120, "symmetry": "B2g", "relative_intensity": null, "raman_active": true, "kinetic_energy": "Dy 95%"}, {"frequency_cm-1": 126, "symmetry": "Ag", "relative_intensity": null, "raman_active": true, "kinetic_energy": "Dy 86%"}, {"frequency_cm-1": 128, "symmetry": "B2g", "relative_intensity": null, "raman_active": true, "kinetic_energy": "Dy 88%"}, {"frequency_cm-1": 131, "symmetry": "B1u (∥ c)", "relative_intensity": 15, "raman_active": false, "kinetic_energy": "Dy 81%, S 19%"}, {"frequency_cm-1": 139, "symmetry": "Ag", "relative_intensity": null, "raman_active": true, "kinetic_energy": "Dy 91%"}, {"frequency_cm-1": 139, "symmetry": "B3u (∥ a)", "relative_intensity": 9, "raman_active": false, "kinetic_energy": "Dy 66%, S 33%"}, {"frequency_cm-1": 149, "symmetry": "B1u (∥ c)", "relative_intensity": 18, "raman_active": false, "kinetic_energy": "Dy 57%, S 43%"}, {"frequency_cm-1": 153, "symmetry": "B3u (∥ a)", "relative_intensity": 0, "raman_active": false, "kinetic_energy": "Dy 82%, S 18%"}, {"frequency_cm-1": 158, "symmetry": "Ag", "relative_intensity": null, "raman_active": true, "kinetic_energy": "Dy 54%, S 45%"}, {"frequency_cm-1": 172, "symmetry": "B3u (∥ a)", "relative_intensity": 4, "raman_active": false, "kinetic_energy": "Dy 59%, S 40%"}, {"frequency_cm-1": 172, "symmetry": "B2g", "relative_intensity": null, "raman_active": true, "kinetic_energy": "Dy 84%, S 15%"}, {"frequency_cm-1": 176, "symmetry": "Ag", "relative_intensity": null, "raman_active": true, "kinetic_energy": "S 67%, Dy 32%"}, {"frequency_cm-1": 181, "symmetry": "B1u (∥ c)", "relative_intensity": 10, "raman_active": false, "kinetic_energy": "Dy 79%, S 21%"}, {"frequency_cm-1": 185, "symmetry": "Au", "relative_intensity": null, "raman_active": false, "kinetic_energy": "S 83%, Dy 16%"}, {"frequency_cm-1": 188, "symmetry": "B3g", "relative_intensity": null, "raman_active": true, "kinetic_energy": "S 88%"}, {"frequency_cm-1": 190, "symmetry": "B2u (∥ b)", "relative_intensity": 100, "raman_active": false, "kinetic_energy": "S 85%"}, {"frequency_cm-1": 192, "symmetry": "B2g", "relative_intensity": null, "raman_active": true, "kinetic_energy": "S 74%, Dy 25%"}, {"frequency_cm-1": 194, "symmetry": "B1u (∥ c)", "relative_intensity": 5, "raman_active": false, "kinetic_energy": "S 88%"}, {"frequency_cm-1": 195, "symmetry": "B3u (∥ a)", "relative_intensity": 57, "raman_active": false, "kinetic_energy": "S 76%, Dy 24%"}, {"frequency_cm-1": 197, "symmetry": "B1g", "relative_intensity": null, "raman_active": true, "kinetic_energy": "S 91%"}, {"frequency_cm-1": 199, "symmetry": "Ag", "relative_intensity": null, "raman_active": true, "kinetic_energy": "S 67%, Dy 33%"}, {"frequency_cm-1": 201, "symmetry": "B2g", "relative_intensity": null, "raman_active": true, "kinetic_energy": "S 93%"}, {"frequency_cm-1": 206, "symmetry": "B2u (∥ b)", "relative_intensity": 3, "raman_active": false, "kinetic_energy": "S 95%"}, {"frequency_cm-1": 206, "symmetry": "B1u (∥ c)", "relative_intensity": 12, "raman_active": false, "kinetic_energy": "S 89%"}, {"frequency_cm-1": 214, "symmetry": "B3u (∥ a)", "relative_intensity": 4, "raman_active": false, "kinetic_energy": "S 79%, Dy 21%"}, {"frequency_cm-1": 215, "symmetry": "Au", "relative_intensity": null, "raman_active": false, "kinetic_energy": "S 98%"}, {"frequency_cm-1": 220, "symmetry": "B1g", "relative_intensity": null, "raman_active": true, "kinetic_energy": "S 97%"}, {"frequency_cm-1": 223, "symmetry": "B3g", "relative_intensity": null, "raman_active": true, "kinetic_energy": "S 96%"}, {"frequency_cm-1": 229, "symmetry": "Au", "relative_intensity": null, "raman_active": false, "kinetic_energy": "S 92%"}, {"frequency_cm-1": 234, "symmetry": "B2u (∥ b)", "relative_intensity": 19, "raman_active": false, "kinetic_energy": "S 95%"}, {"frequency_cm-1": 239, "symmetry": "Ag", "relative_intensity": null, "raman_active": true, "kinetic_energy": "S 90%"}, {"frequency_cm-1": 243, "symmetry": "B2g", "relative_intensity": null, "raman_active": true, "kinetic_energy": "S 95%"}, {"frequency_cm-1": 244, "symmetry": "B1g", "relative_intensity": null, "raman_active": true, "kinetic_energy": "S 96%"}, {"frequency_cm-1": 246, "symmetry": "B3g", "relative_intensity": null, "raman_active": true, "kinetic_energy": "S 97%"}, {"frequency_cm-1": 254, "symmetry": "Ag", "relative_intensity": null, "raman_active": true, "kinetic_energy": "S 93%"}, {"frequency_cm-1": 262, "symmetry": "B1u (∥ c)", "relative_intensity": 24, "raman_active": false, "kinetic_energy": "S 91%"}, {"frequency_cm-1": 266, "symmetry": "B3u (∥ a)", "relative_intensity": 27, "raman_active": false, "kinetic_energy": "S 90%"}, {"frequency_cm-1": 266, "symmetry": "B2g", "relative_intensity": null, "raman_active": true, "kinetic_energy": "S 92%"}, {"frequency_cm-1": 280, "symmetry": "Ag", "relative_intensity": null, "raman_active": true, "kinetic_energy": "S 90%"}, {"frequency_cm-1": 287, "symmetry": "B1u (∥ c)", "relative_intensity": 2, "raman_active": false, "kinetic_energy": "S 90%"}, {"frequency_cm-1": 288, "symmetry": "B2g", "relative_intensity": null, "raman_active": true, "kinetic_energy": "S 92%"}, {"frequency_cm-1": 290, "symmetry": "B3u (∥ a)", "relative_intensity": 2, "raman_active": false, "kinetic_energy": "S 95%"}, {"frequency_cm-1": 298, "symmetry": "Ag", "relative_intensity": null, "raman_active": true, "kinetic_energy": "S 97%"}, {"frequency_cm-1": 312, "symmetry": "B2g", "relative_intensity": null, "raman_active": true, "kinetic_energy": "S 91%"}, {"frequency_cm-1": 316, "symmetry": "B3u (∥ a)", "relative_intensity": 2, "raman_active": false, "kinetic_energy": "S 89%"}, {"frequency_cm-1": 318, "symmetry": "B1u (∥ c)", "relative_intensity": 5, "raman_active": false, "kinetic_energy": "S 94%"}, {"frequency_cm-1": 436, "symmetry": "Au", "relative_intensity": null, "raman_active": false, "kinetic_energy": "N 96%", "motion": "stretches Dy–N"}, {"frequency_cm-1": 438, "symmetry": "B2u (∥ b)", "relative_intensity": 98, "raman_active": false, "kinetic_energy": "N 96%", "motion": "stretches Dy–N"}, {"frequency_cm-1": 439, "symmetry": "B3g", "relative_intensity": null, "raman_active": true, "kinetic_energy": "N 97%", "motion": "stretches Dy–N"}, {"frequency_cm-1": 441, "symmetry": "B1g", "relative_intensity": null, "raman_active": true, "kinetic_energy": "N 97%", "motion": "stretches Dy–N"}, {"frequency_cm-1": 471, "symmetry": "Ag", "relative_intensity": null, "raman_active": true, "kinetic_energy": "N 92%", "motion": "stretches Dy–N"}, {"frequency_cm-1": 475, "symmetry": "B3u (∥ a)", "relative_intensity": 56, "raman_active": false, "kinetic_energy": "N 93%", "motion": "stretches Dy–N"}, {"frequency_cm-1": 501, "symmetry": "B2g", "relative_intensity": null, "raman_active": true, "kinetic_energy": "N 90%", "motion": "stretches Dy–N"}, {"frequency_cm-1": 504, "symmetry": "B1u (∥ c)", "relative_intensity": 31, "raman_active": false, "kinetic_energy": "N 93%", "motion": "stretches Dy–N"}, {"frequency_cm-1": 578, "symmetry": "B3u (∥ a)", "relative_intensity": 15, "raman_active": false, "kinetic_energy": "N 95%", "motion": "stretches Dy–N"}, {"frequency_cm-1": 590, "symmetry": "B1u (∥ c)", "relative_intensity": 72, "raman_active": false, "kinetic_energy": "N 95%", "motion": "stretches Dy–N"}, {"frequency_cm-1": 597, "symmetry": "Ag", "relative_intensity": null, "raman_active": true, "kinetic_energy": "N 95%", "motion": "stretches Dy–N"}, {"frequency_cm-1": 622, "symmetry": "B2g", "relative_intensity": null, "raman_active": true, "kinetic_energy": "N 95%", "motion": "stretches Dy–N"}]}, "structure": {"cell": {"a": 11.92, "b": 3.814, "c": 12.867}, "sites": [["Dy", "4c", 0.0486, 0.25, 0.1425], ["Dy", "4c", 0.065, 0.25, 0.6323], ["Dy", "4c", 0.2104, 0.25, 0.8591], ["N", "4c", 0.0335, 0.25, 0.7982], ["S", "4c", 0.0942, 0.25, 0.4015], ["S", "4c", 0.2764, 0.25, 0.1915], ["S", "4c", 0.3674, 0.25, 0.4902]], "relaxed_in": "r²SCAN", "starting_structure": "a calculated one from the Materials Project"}, "ground_state": {"method": "r²SCAN", "program": "our DFT code", "energy_above_hull_meV_per_atom": 6, "magnetic_order_without_4f_moments": "none"}, "notes_on_the_results": {"notes": ["The second strongest line, at 438 cm⁻¹, is 98% as strong as the strongest, so a small error could make them change places.", "The Born charges, as means over directions and each element's atoms, are 3.83 for Dy, −3.68 for N and −2.61 for S. A line's dipole needn't follow from the mean Born charges, since their principal values run from −3.04 to −1.97 for S.", "The remaining notes are on the crystal's structure and ground state.", "Learned potentials relaxed some other structures of this formula and put them higher, and DFT didn't calculate them, so one may still be lower."]}, "run_times": {"this_property": ["Our DFT code, r²SCAN DFPT Γ-point phonons, permittivity and Born charges with their ground state (28 atoms, 32 k-points, 192-point k-mesh for the field's response in a reduced basis): 27 min on 16 vCPUs (Intel Xeon)."]}}